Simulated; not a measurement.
{"formula": "Cs3Pb2PaO6", "space_group": "P-3m1", "property": "refractive index and optical absorption", "method": {"name": "r²SCAN by independent particles, moved to HSE06's gap, without excitons, local fields, phonons or spin–orbit coupling", "program": "dft", "known_error": "In our tests on 54 crystals with direct gaps over 1.2 eV, it missed the refractive index measured below the gap by 3% on average, while Abbe numbers were about a quarter too high, and absorption near the edge was often only half the measured."}, "notes": ["If p, d or f levels of Pb and Pa form a band edge, spin–orbit coupling mixes them, which can brighten a weak or forbidden transition, though not one that parity forbids. r²SCAN misplaces the f levels of Pa, so the transitions from or to them are unreliable.", "The onsets share the error of HSE06's gap. In our three tests on gaps that end in an empty f level, HSE06 without spin–orbit coupling lay 0 to 1.1 eV above the measured optical gap.", "The remaining notes are on the crystal's structure and ground state.", "Few compounds of Pa have been made, so a missing competing phase is likelier than usual.", "Where empty 5f levels set the gap, that in r²SCAN can be far narrower than a hybrid functional's, and we haven't tested it against measurement.", "With spin–orbit coupling a gap in r²SCAN is usually too narrow, so it needn't be nearer the real one than the gap without."], "caution": "Some of these results are doubtful; see the notes after them.", "values": {"refractive_index_at_long_wavelengths": 2.03, "electronic_permittivity": 4.13, "refractive_index_at_589_nm": 2.11, "refractive_index_at_589_nm_by_polarisation": {"across c": 2.13, "along c": 2.07}, "birefringence_at_long_wavelengths": 0.044, "birefringence_at_589_nm": 0.056, "abbe_number": 17, "onset_of_direct_absorption_at_1_per_μm_eV": 3.74, "onset_above_band_gap_eV": 0.05, "onset_of_direct_absorption_at_10_per_μm_eV": 3.97, "direct_absorption_at_589_nm_per_μm": 0, "efficiency_of_an_ideal_solar_cell_0.5_μm_thick_by_direct_absorption_percent": 0.4}, "structure": {"cell": {"a": 6.372, "c": 7.892}, "sites": [["Cs", "1a", 0, 0, 0], ["Cs", "2d", "1/3", "2/3", 0.3365], ["Pb", "2d", "1/3", "2/3", 0.7992], ["Pa", "1b", 0, 0, 0.5], ["O", "6i", 0.1622, 0.8378, 0.6598]], "relaxed_in": "r²SCAN", "starting_structure": "a calculated one from the Alexandria database"}, "ground_state": {"method": "r²SCAN", "program": "dft", "energy_above_hull_meV_per_atom": 0, "magnetic_order": "none"}, "notes_on_the_results": {"notes": ["Every transition is moved up by 0.68 eV, which makes the least direct gap 3.72 eV, as in HSE06. The band gap in HSE06 is 3.69 eV, and without phonons nothing is absorbed between the two.", "The transition across r²SCAN's least direct gap, at L, is forbidden or nearly so: its Kane energy 2|p|²/m is under 0.01 eV. The first transition at that point whose mean Kane energy is 1 eV or more lies 0.74 eV higher.", "The polarisations' onsets lie close together: their spread, from where one reaches 1 per μm to where all do, is 0.01 eV.", "Up to 11 eV, the mean ε₂, smoothed by 0.1 eV, has peaks of 3.4 at 4.3 eV and 4.8 at 6.4 eV.", "Spin–orbit coupling, which is left out, narrows the least direct gap by 0.07 eV, and may move the onsets by as much."]}, "run_times": {"this_property": ["HSE06 single point with band energies (12 atoms, 18 k-points, bands at 2 k-points): 45 s on 16 vCPUs (Intel Xeon).", "r²SCAN single point with independent-particle optics (12 atoms, 72 k-points, 116 bands, k·p interpolation between the k-points): 26 s on 4 vCPUs (AMD EPYC).", "r²SCAN single point with independent-particle optics (12 atoms, 72 k-points, 1 k-point for the optics, 36 empty bands): 21 s on 4 vCPUs (Intel Xeon).", "Together these used 15 vCPU-minutes."]}}